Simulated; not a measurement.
{"formula": "C6H4Ag2N4", "space_group": "P2_1/c", "property": "one free layer's structure and bands, and the energy to peel it off the crystal", "method": {"name": "r²SCAN+rVV10, with HSE06 for the gap that is marked so", "program": "dft", "known_error": "In our tests its exfoliation energies lay within the wide scatter of measurements for three crystals and 35% under the one measurement for a fourth, the gaps of 11 monolayers were on average a fifth narrower than tunnelling spectra give on a substrate (which itself narrows them), and the ionisation energies of three dichalcogenides were within 0.15 eV of the usual values on a substrate, so that with the narrow gaps their affinities came out 0.4 to 0.6 eV too large, while wide-gap BN's ionisation energy was 1.5 eV too small. Those tests were all without HSE06."}, "notes": ["The layer's values leave out spin–orbit coupling.", "The shortest contact between the crystal's layers is C–H.", "The layer was relaxed with about 14 Å of vacuum between its images, keeping its symmetry, and wasn't tested for distortions or unstable vibrations. Its cell is converged to about 0.3% by its stress, with any steps made between relaxations in fixed cells.", "The space group and the ground state are the bulk crystal's, as are the sizes of the errors in the later notes, though their warnings about the method hold for the layer too.", "The remaining notes are on the crystal's structure and ground state.", "The gap in r²SCAN+rVV10 is typically 20 to 30% too narrow, by our tests."], "caution": "Some of these results are doubtful; see the notes after them.", "structure": {"free_layer": {"layer_group_in_its_standard_setting": "p2_1/b11", "cell": {"a": 5.773, "b": 18.958, "gamma": 90.0}, "columns": ["element", "x", "y", "height_Å"], "atoms": [["Ag", 0.2465, 0.2498, -0.417], ["Ag", 0.2535, 0.7498, -0.417], ["Ag", 0.7465, 0.2502, 0.417], ["Ag", 0.7535, 0.7502, 0.417], ["C", 0.1707, 0.416, -0.474], ["C", 0.3293, 0.916, -0.474], ["C", 0.174, 0.5835, -0.467], ["C", 0.326, 0.0835, -0.467], ["C", 0.5008, 0.9618, -0.002], ["C", 0.9992, 0.4618, -0.002], ["C", 0.0008, 0.5382, 0.002], ["C", 0.4992, 0.0382, 0.002], ["C", 0.674, 0.9165, 0.467], ["C", 0.826, 0.4165, 0.467], ["C", 0.6707, 0.084, 0.474], ["C", 0.8293, 0.584, 0.474], ["N", 0.1034, 0.349, -0.3], ["N", 0.3966, 0.849, -0.3], ["N", 0.1094, 0.6506, -0.287], ["N", 0.3906, 0.1506, -0.287], ["N", 0.6094, 0.8494, 0.287], ["N", 0.8906, 0.3494, 0.287], ["N", 0.6034, 0.151, 0.3], ["N", 0.8966, 0.651, 0.3], ["H", 0.1641, 0.9276, -0.929], ["H", 0.3359, 0.4276, -0.929], ["H", 0.1612, 0.0714, -0.922], ["H", 0.3388, 0.5714, -0.922], ["H", 0.6612, 0.4286, 0.922], ["H", 0.8388, 0.9286, 0.922], ["H", 0.6641, 0.5724, 0.929], ["H", 0.8359, 0.0724, 0.929]], "relaxed_in": "r²SCAN+rVV10"}, "bulk_crystal": {"cell": {"a": 9.219, "b": 5.919, "c": 6.381, "beta": 95.72}, "sites": [["Ag", "4e", 0.0027, 0.1963, 0.1777], ["C", "4e", 0.3305, 0.6938, 0.9821], ["C", "4e", 0.3353, 0.15, 0.3497], ["C", "4e", 0.424, 0.5106, 0.9605], ["N", "4e", 0.197, 0.6445, 0.8921], ["N", "4e", 0.2001, 0.0671, 0.3085], ["H", "4e", 0.3526, 0.6448, 0.5572], ["H", "4e", 0.3611, 0.1823, 0.7984]], "relaxed_in": "r²SCAN+rVV10", "starting_structure": "a measured one from the Crystallography Open Database"}}, "values": {"exfoliation_energy_meV_per_Å2": 22.6, "exfoliation_energy_meV_per_atom": 79, "layer_band_gap_eV": 3.63, "layer_gap_is_direct": true, "layer_valence_top_at": "Γ", "layer_conduction_bottom_at": "Γ", "layer_band_gap_hse06_eV": 4.38, "layer_ionisation_energy_eV": 5.19, "layer_electron_affinity_eV": 1.55, "layer_magnetic_order": "none", "layer_thickness_between_outermost_nuclei_Å": 1.86, "layer_strain_when_freed_percent": {"least": -2.5, "greatest": 0.3}, "layer_spacing_in_the_crystal_Å": 3.1, "shortest_contact_between_layers_Å": 2.56}, "ground_state": {"method": "r²SCAN+rVV10", "program": "dft", "energy_above_hull_meV_per_atom": 310, "magnetic_order": "none"}, "notes_on_the_results": {"notes": ["Where the edges lie is less sure than the gap, since other valleys may come close.", "In HSE06, by the DFT code, at the same positions and without spin–orbit coupling, the layer's gap is 4.38 eV, direct or nearly so. The crystal's gap in HSE06 is 3.41 eV."]}, "run_times": {"this_property": ["r²SCAN+rVV10 single point, 16 runs (32 atoms): from 10 s to 24 s (both of those: 72 k-points) on 16 vCPUs (AMD EPYC), summing to 4.0 min.", "r²SCAN+rVV10 relaxation in a fixed cell, 10 runs (32 atoms): from 18 s (72 k-points, 8 steps) to 50 s (72 k-points, 9 steps) on 16 vCPUs (AMD EPYC), summing to 4.5 min.", "r²SCAN+rVV10 single point with band energies, 2 runs (32 atoms, 8 k-points, cell with vacuum): 21 s (bands at 12 k-points) and 56 s (bands at 50 k-points) on 16 vCPUs (AMD EPYC).", "HSE06 single point with band energies (32 atoms, 4 k-points, bands at 1 k-point, cell with vacuum): 44 s on 32 vCPUs (AMD EPYC).", "HSE06 single point with band energies (32 atoms, 24 k-points, bands at 1 k-point): 36 s on 16 vCPUs (AMD EPYC).", "Together these used 3.2 vCPU-hours."]}}